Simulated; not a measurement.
{"series": "H beside P on the Si site of Si in a stack of SiO₂ on Si(001) (model 3), by its depth at interface 1, Si(001) under SiO₂", "what_changes": "its depth, and with it the local bonds and strain, which differ from site to site", "about": "These values are gathered from the members' own records, and the series may have further members that aren't given here. A pair of members is compared in the methods that have both. The methods disagree on it if two put it in opposite orders, each by more than any stated margin, and it's otherwise too close to tell if one is within that margin. Signs are counted likewise. A percentage is null where the mean size is within the margin. Agreement between methods doesn't show that they're right.", "quantities": [{"quantity": "the binding energy against the free atoms or radicals, in eV, with the Fermi level at mid-gap in Si", "methods_and_checks": ["Plane-wave PAW DFT, with waves that fade out about a cutoff of 510 eV and end at 561, the one k-point (¼, ¼, ¼) and 0.01 eV of Gaussian smearing. The meta-GGA r²SCAN and the screened hybrid HSE06 each relaxed all the atoms, at a fixed lattice. The learned potential PET-MAD proposed the forms. Each defect is in its lowest held charge, and a group such as OH is whole unless a note says otherwise. A layer's band edges are calculated apart, in the same functional on a k-mesh, and lined up by the potential at its inner atoms. They are the bulk material's, and lack a thin layer's confinement, though a monolayer's are those of the lone sheet. A crystal's have r²SCAN's shift from spin–orbit coupling, which nothing else has, and a glass's lie in the tails of its bands. Against 10 measured activation energies of H₂'s reaction with dangling bonds and of the H's loss, with zero-point terms, HSE06 was 0.35 eV off on average (16% of their size). That missed our marks, but beat predicting no change between like cases. The others' mean misses were: HISS 0.36 eV (17%), r²SCAN 0.39 eV (18%). At the Si and Ge of a channel, its barriers counted from H₂ in the gas were on average 0.33 eV too low (21%), and its energies to free an H atom 0.48 eV too high (18%). Some of the measured barriers count from H₂ dissolved in the oxide, which could move that first error by 0.1 eV (6%) either way. Those are all in Si, SiGe, SiC or SiO₂, and no other material's, passivant's or step's energy was checked. r²SCAN's anharmonic X–H stretches were on average 2.6% from 12 measured ones, some of them on free surfaces. That failed our check, as it did no better between like cases than predicting no change. Against 10 measured levels of dangling bonds at Si and SiC under SiO₂, HSE06 was 0.58 eV off on average (28% of the gap). That failed our check, as it did no better between like cases than predicting no change. On Si its +1/0 levels were on average 0.31 eV too low (28%), and its 0/−1 levels 0.13 eV too high (12%). On SiC those of a C adatom over a second-layer C, which may not be the measured centre, were 2.01 eV too high (62%). Against 46 measured levels of main-group defects in bulk crystals, placed in the middle of such stacks' channels, HSE06 gave a value for 43, and was 0.13 eV off on average (7% of the gap). That missed our marks, but beat predicting no change between like cases. Against 24 measured levels of transition metals placed likewise, HSE06 was 0.18 eV off on average (13% of the gap). That passed our check. Against 9 measured levels in insulators, which are less surely assigned, HSE06 gave a value for 7, and was 0.54 eV off on average (8% of the insulator's calculated gap), mostly too low. That missed our marks, but beat predicting no change between like cases. Against 36 measured valence offsets at insulators, HSE06 was 0.73 eV off on average (36% of their size), mostly too low. That missed our marks, but beat predicting no change between like cases. HSE06's isotropic hyperfine couplings were a median of 22% from 9 measured ones. That missed our marks, but beat predicting no change between like cases. For SiO₂ on Si(001) (model 3), the HSE06 barrier for holes from Si into amorphous SiO₂, as a mean over its interfaces, is 0.69 eV (15%) under the median of 4 laboratories' measurements. For SiO₂ on Si(001) (model 3), the HSE06 barrier for electrons from the valence edge of Si into amorphous SiO₂, as a mean over its interfaces, is 0.55 eV (13%) under the median of 2 laboratories' measurements. On SiO₂ on Si(001) (model 3): The disorder of so small a cell leaves a built-in field of about 0.5 V/nm in the film, in HSE06, which shifts its levels with depth."], "members": [{"member": "at a depth of 0.3 Å (Si103, which was bonded to four Si)", "note": "At mid-gap HSE06 has the charge +1 when bare, and 0 with the passivant. In HSE06's charge +2 and 0 the passivant isn't bonded to P209, as it is in the rest. A level between the two sorts moves the passivant, which may have a barrier. Bare: In charge +1 the atoms ended in different forms in HSE06 and r²SCAN, so part of their difference is one of structure.", "HSE06": 3.39, "HISS": 3.43, "r²SCAN": 3.54}, {"member": "at a depth of 3.4 Å (Si85, which was bonded to four Si)", "note": "At mid-gap HSE06 has the charge +1 when bare, and 0 with the passivant. Bare: In HSE06's charge 0 the unpaired carrier is diffuse, with 54% of its spin near the defect and at most 12% on any atom, and the level +1/0 lies near or past a band edge. So that may be a shallow state which this small cell confines, and whose depth it can't give.", "HSE06": 1.68, "HISS": 1.66, "r²SCAN": 1.79}, {"member": "at a depth of 7.7 Å (Si64, which was bonded to four Si)", "note": "At mid-gap HSE06 has the charge +1 when bare, and 0 with the passivant. In HSE06's charge +2 and 0 the passivant isn't bonded to P209, as it is in the rest. A level between the two sorts moves the passivant, which may have a barrier. Bare: In HSE06's charge 0 the unpaired carrier is diffuse, with 44% of its spin near the defect and at most 6% on any atom, and the level +1/0 lies near or past a band edge. So that may be a shallow state which this small cell confines, and whose depth it can't give.", "HSE06": 1.11, "HISS": 0.92, "r²SCAN": 1.23}], "agreement": {"margin": 0.05, "all methods": {"on_each_member's_sign": {"agree": 3, "disagree": 0}, "on_each_pair's_order": {"agree": 3, "disagree": 0}}, "HISS against HSE06": {"on_each_member's_sign": {"agree": 3, "disagree": 0}, "on_each_pair's_order": {"agree": 3, "disagree": 0}, "mean_difference": -0.0567, "mean_absolute_difference_as_percent_of_the_mean_size": 4.0, "mean_absolute_difference_in_changes_between_members_as_percent_of_their_mean_size": 10.1}, "r²SCAN against HSE06": {"on_each_member's_sign": {"agree": 3, "disagree": 0}, "on_each_pair's_order": {"agree": 3, "disagree": 0}, "mean_difference": 0.127, "mean_absolute_difference_as_percent_of_the_mean_size": 6.1, "mean_absolute_difference_in_changes_between_members_as_percent_of_their_mean_size": 1.8}}}, {"quantity": "the energy that passivation takes up, in eV, with atoms exchanged with their elements and the Fermi level at mid-gap in Si", "methods_and_checks": ["Plane-wave PAW DFT, with waves that fade out about a cutoff of 510 eV and end at 561, the one k-point (¼, ¼, ¼) and 0.01 eV of Gaussian smearing. The meta-GGA r²SCAN and the screened hybrid HSE06 each relaxed all the atoms, at a fixed lattice. The learned potential PET-MAD proposed the forms. Each defect is in its lowest held charge, and a group such as OH is whole unless a note says otherwise. A layer's band edges are calculated apart, in the same functional on a k-mesh, and lined up by the potential at its inner atoms. They are the bulk material's, and lack a thin layer's confinement, though a monolayer's are those of the lone sheet. A crystal's have r²SCAN's shift from spin–orbit coupling, which nothing else has, and a glass's lie in the tails of its bands. Against 10 measured activation energies of H₂'s reaction with dangling bonds and of the H's loss, with zero-point terms, HSE06 was 0.35 eV off on average (16% of their size). That missed our marks, but beat predicting no change between like cases. The others' mean misses were: HISS 0.36 eV (17%), r²SCAN 0.39 eV (18%). At the Si and Ge of a channel, its barriers counted from H₂ in the gas were on average 0.33 eV too low (21%), and its energies to free an H atom 0.48 eV too high (18%). Some of the measured barriers count from H₂ dissolved in the oxide, which could move that first error by 0.1 eV (6%) either way. Those are all in Si, SiGe, SiC or SiO₂, and no other material's, passivant's or step's energy was checked. r²SCAN's anharmonic X–H stretches were on average 2.6% from 12 measured ones, some of them on free surfaces. That failed our check, as it did no better between like cases than predicting no change. Against 10 measured levels of dangling bonds at Si and SiC under SiO₂, HSE06 was 0.58 eV off on average (28% of the gap). That failed our check, as it did no better between like cases than predicting no change. On Si its +1/0 levels were on average 0.31 eV too low (28%), and its 0/−1 levels 0.13 eV too high (12%). On SiC those of a C adatom over a second-layer C, which may not be the measured centre, were 2.01 eV too high (62%). Against 46 measured levels of main-group defects in bulk crystals, placed in the middle of such stacks' channels, HSE06 gave a value for 43, and was 0.13 eV off on average (7% of the gap). That missed our marks, but beat predicting no change between like cases. Against 24 measured levels of transition metals placed likewise, HSE06 was 0.18 eV off on average (13% of the gap). That passed our check. Against 9 measured levels in insulators, which are less surely assigned, HSE06 gave a value for 7, and was 0.54 eV off on average (8% of the insulator's calculated gap), mostly too low. That missed our marks, but beat predicting no change between like cases. Against 36 measured valence offsets at insulators, HSE06 was 0.73 eV off on average (36% of their size), mostly too low. That missed our marks, but beat predicting no change between like cases. HSE06's isotropic hyperfine couplings were a median of 22% from 9 measured ones. That missed our marks, but beat predicting no change between like cases. For SiO₂ on Si(001) (model 3), the HSE06 barrier for holes from Si into amorphous SiO₂, as a mean over its interfaces, is 0.69 eV (15%) under the median of 4 laboratories' measurements. For SiO₂ on Si(001) (model 3), the HSE06 barrier for electrons from the valence edge of Si into amorphous SiO₂, as a mean over its interfaces, is 0.55 eV (13%) under the median of 2 laboratories' measurements. On SiO₂ on Si(001) (model 3): The disorder of so small a cell leaves a built-in field of about 0.5 V/nm in the film, in HSE06, which shifts its levels with depth."], "members": [{"member": "at a depth of 0.3 Å (Si103, which was bonded to four Si)", "note": "At mid-gap HSE06 has the charge +1 when bare, and 0 with the passivant. In HSE06's charge +2 and 0 the passivant isn't bonded to P209, as it is in the rest. A level between the two sorts moves the passivant, which may have a barrier. Bare: In charge +1 the atoms ended in different forms in HSE06 and r²SCAN, so part of their difference is one of structure.", "HSE06": -1.13, "HISS": -1.17, "r²SCAN": -1.2}, {"member": "at a depth of 3.4 Å (Si85, which was bonded to four Si)", "note": "At mid-gap HSE06 has the charge +1 when bare, and 0 with the passivant. Bare: In HSE06's charge 0 the unpaired carrier is diffuse, with 54% of its spin near the defect and at most 12% on any atom, and the level +1/0 lies near or past a band edge. So that may be a shallow state which this small cell confines, and whose depth it can't give.", "HSE06": 0.59, "HISS": 0.6, "r²SCAN": 0.54}, {"member": "at a depth of 7.7 Å (Si64, which was bonded to four Si)", "note": "At mid-gap HSE06 has the charge +1 when bare, and 0 with the passivant. In HSE06's charge +2 and 0 the passivant isn't bonded to P209, as it is in the rest. A level between the two sorts moves the passivant, which may have a barrier. Bare: In HSE06's charge 0 the unpaired carrier is diffuse, with 44% of its spin near the defect and at most 6% on any atom, and the level +1/0 lies near or past a band edge. So that may be a shallow state which this small cell confines, and whose depth it can't give.", "HSE06": 1.16, "HISS": 1.34, "r²SCAN": 1.1}], "agreement": {"margin": 0.05, "all methods": {"on_each_member's_sign": {"agree": 3, "disagree": 0}, "on_each_pair's_order": {"agree": 3, "disagree": 0}}, "HISS against HSE06": {"on_each_member's_sign": {"agree": 3, "disagree": 0}, "on_each_pair's_order": {"agree": 3, "disagree": 0}, "mean_difference": 0.05, "mean_absolute_difference_as_percent_of_the_mean_size": 8.0, "mean_absolute_difference_in_changes_between_members_as_percent_of_their_mean_size": 9.6}, "r²SCAN against HSE06": {"on_each_member's_sign": {"agree": 3, "disagree": 0}, "on_each_pair's_order": {"agree": 3, "disagree": 0}, "mean_difference": -0.06, "mean_absolute_difference_as_percent_of_the_mean_size": 6.2, "mean_absolute_difference_in_changes_between_members_as_percent_of_their_mean_size": 0.9}}}, {"quantity": "the level +2/+1 with the passivant, in eV over the valence edge of Si", "methods_and_checks": ["Plane-wave PAW DFT, with waves that fade out about a cutoff of 510 eV and end at 561, the one k-point (¼, ¼, ¼) and 0.01 eV of Gaussian smearing. The meta-GGA r²SCAN and the screened hybrid HSE06 each relaxed all the atoms, at a fixed lattice. The learned potential PET-MAD proposed the forms. Each defect is in its lowest held charge, and a group such as OH is whole unless a note says otherwise. A layer's band edges are calculated apart, in the same functional on a k-mesh, and lined up by the potential at its inner atoms. They are the bulk material's, and lack a thin layer's confinement, though a monolayer's are those of the lone sheet. A crystal's have r²SCAN's shift from spin–orbit coupling, which nothing else has, and a glass's lie in the tails of its bands. Against 10 measured activation energies of H₂'s reaction with dangling bonds and of the H's loss, with zero-point terms, HSE06 was 0.35 eV off on average (16% of their size). That missed our marks, but beat predicting no change between like cases. The others' mean misses were: HISS 0.36 eV (17%), r²SCAN 0.39 eV (18%). At the Si and Ge of a channel, its barriers counted from H₂ in the gas were on average 0.33 eV too low (21%), and its energies to free an H atom 0.48 eV too high (18%). Some of the measured barriers count from H₂ dissolved in the oxide, which could move that first error by 0.1 eV (6%) either way. Those are all in Si, SiGe, SiC or SiO₂, and no other material's, passivant's or step's energy was checked. r²SCAN's anharmonic X–H stretches were on average 2.6% from 12 measured ones, some of them on free surfaces. That failed our check, as it did no better between like cases than predicting no change. Against 10 measured levels of dangling bonds at Si and SiC under SiO₂, HSE06 was 0.58 eV off on average (28% of the gap). That failed our check, as it did no better between like cases than predicting no change. On Si its +1/0 levels were on average 0.31 eV too low (28%), and its 0/−1 levels 0.13 eV too high (12%). On SiC those of a C adatom over a second-layer C, which may not be the measured centre, were 2.01 eV too high (62%). Against 46 measured levels of main-group defects in bulk crystals, placed in the middle of such stacks' channels, HSE06 gave a value for 43, and was 0.13 eV off on average (7% of the gap). That missed our marks, but beat predicting no change between like cases. Against 24 measured levels of transition metals placed likewise, HSE06 was 0.18 eV off on average (13% of the gap). That passed our check. Against 9 measured levels in insulators, which are less surely assigned, HSE06 gave a value for 7, and was 0.54 eV off on average (8% of the insulator's calculated gap), mostly too low. That missed our marks, but beat predicting no change between like cases. Against 36 measured valence offsets at insulators, HSE06 was 0.73 eV off on average (36% of their size), mostly too low. That missed our marks, but beat predicting no change between like cases. HSE06's isotropic hyperfine couplings were a median of 22% from 9 measured ones. That missed our marks, but beat predicting no change between like cases. For SiO₂ on Si(001) (model 3), the HSE06 barrier for holes from Si into amorphous SiO₂, as a mean over its interfaces, is 0.69 eV (15%) under the median of 4 laboratories' measurements. For SiO₂ on Si(001) (model 3), the HSE06 barrier for electrons from the valence edge of Si into amorphous SiO₂, as a mean over its interfaces, is 0.55 eV (13%) under the median of 2 laboratories' measurements. On SiO₂ on Si(001) (model 3): The disorder of so small a cell leaves a built-in field of about 0.5 V/nm in the film, in HSE06, which shifts its levels with depth."], "members": [{"member": "at a depth of 0.3 Å (Si103, which was bonded to four Si)", "note": "In HSE06 these two charges are never the lowest together. In HSE06's charge +2 and 0 the passivant isn't bonded to P209, as it is in the rest. A level between the two sorts moves the passivant, which may have a barrier. Bare: In charge +1 the atoms ended in different forms in HSE06 and r²SCAN, so part of their difference is one of structure."}, {"member": "at a depth of 3.4 Å (Si85, which was bonded to four Si)", "note": "In HSE06 these two charges are never the lowest together. Bare: In HSE06's charge 0 the unpaired carrier is diffuse, with 54% of its spin near the defect and at most 12% on any atom, and the level +1/0 lies near or past a band edge. So that may be a shallow state which this small cell confines, and whose depth it can't give.", "HSE06": 0.54, "HISS": 0.78, "TASK": 0.1, "r²SCAN": 0.18}, {"member": "at a depth of 7.7 Å (Si64, which was bonded to four Si)", "note": "In HSE06 these two charges are never the lowest together. In HSE06's charge +2 and 0 the passivant isn't bonded to P209, as it is in the rest. A level between the two sorts moves the passivant, which may have a barrier. Bare: In HSE06's charge 0 the unpaired carrier is diffuse, with 44% of its spin near the defect and at most 6% on any atom, and the level +1/0 lies near or past a band edge. So that may be a shallow state which this small cell confines, and whose depth it can't give.", "HSE06": 0.41, "HISS": 0.62, "TASK": 0.13, "r²SCAN": 0.14}]}, {"quantity": "the level +2/0 with the passivant, in eV over the valence edge of Si", "methods_and_checks": ["Plane-wave PAW DFT, with waves that fade out about a cutoff of 510 eV and end at 561, the one k-point (¼, ¼, ¼) and 0.01 eV of Gaussian smearing. The meta-GGA r²SCAN and the screened hybrid HSE06 each relaxed all the atoms, at a fixed lattice. The learned potential PET-MAD proposed the forms. Each defect is in its lowest held charge, and a group such as OH is whole unless a note says otherwise. A layer's band edges are calculated apart, in the same functional on a k-mesh, and lined up by the potential at its inner atoms. They are the bulk material's, and lack a thin layer's confinement, though a monolayer's are those of the lone sheet. A crystal's have r²SCAN's shift from spin–orbit coupling, which nothing else has, and a glass's lie in the tails of its bands. Against 10 measured activation energies of H₂'s reaction with dangling bonds and of the H's loss, with zero-point terms, HSE06 was 0.35 eV off on average (16% of their size). That missed our marks, but beat predicting no change between like cases. The others' mean misses were: HISS 0.36 eV (17%), r²SCAN 0.39 eV (18%). At the Si and Ge of a channel, its barriers counted from H₂ in the gas were on average 0.33 eV too low (21%), and its energies to free an H atom 0.48 eV too high (18%). Some of the measured barriers count from H₂ dissolved in the oxide, which could move that first error by 0.1 eV (6%) either way. Those are all in Si, SiGe, SiC or SiO₂, and no other material's, passivant's or step's energy was checked. r²SCAN's anharmonic X–H stretches were on average 2.6% from 12 measured ones, some of them on free surfaces. That failed our check, as it did no better between like cases than predicting no change. Against 10 measured levels of dangling bonds at Si and SiC under SiO₂, HSE06 was 0.58 eV off on average (28% of the gap). That failed our check, as it did no better between like cases than predicting no change. On Si its +1/0 levels were on average 0.31 eV too low (28%), and its 0/−1 levels 0.13 eV too high (12%). On SiC those of a C adatom over a second-layer C, which may not be the measured centre, were 2.01 eV too high (62%). Against 46 measured levels of main-group defects in bulk crystals, placed in the middle of such stacks' channels, HSE06 gave a value for 43, and was 0.13 eV off on average (7% of the gap). That missed our marks, but beat predicting no change between like cases. Against 24 measured levels of transition metals placed likewise, HSE06 was 0.18 eV off on average (13% of the gap). That passed our check. Against 9 measured levels in insulators, which are less surely assigned, HSE06 gave a value for 7, and was 0.54 eV off on average (8% of the insulator's calculated gap), mostly too low. That missed our marks, but beat predicting no change between like cases. Against 36 measured valence offsets at insulators, HSE06 was 0.73 eV off on average (36% of their size), mostly too low. That missed our marks, but beat predicting no change between like cases. HSE06's isotropic hyperfine couplings were a median of 22% from 9 measured ones. That missed our marks, but beat predicting no change between like cases. For SiO₂ on Si(001) (model 3), the HSE06 barrier for holes from Si into amorphous SiO₂, as a mean over its interfaces, is 0.69 eV (15%) under the median of 4 laboratories' measurements. For SiO₂ on Si(001) (model 3), the HSE06 barrier for electrons from the valence edge of Si into amorphous SiO₂, as a mean over its interfaces, is 0.55 eV (13%) under the median of 2 laboratories' measurements. On SiO₂ on Si(001) (model 3): The disorder of so small a cell leaves a built-in field of about 0.5 V/nm in the film, in HSE06, which shifts its levels with depth."], "members": [{"member": "at a depth of 0.3 Å (Si103, which was bonded to four Si)", "note": "In HSE06's charge +2 and 0 the passivant isn't bonded to P209, as it is in the rest. A level between the two sorts moves the passivant, which may have a barrier. Bare: In charge +1 the atoms ended in different forms in HSE06 and r²SCAN, so part of their difference is one of structure.", "TASK": -0.9}, {"member": "at a depth of 3.4 Å (Si85, which was bonded to four Si)", "note": "Bare: In HSE06's charge 0 the unpaired carrier is diffuse, with 54% of its spin near the defect and at most 12% on any atom, and the level +1/0 lies near or past a band edge. So that may be a shallow state which this small cell confines, and whose depth it can't give.", "HSE06": 0.26, "HISS": 0.45, "TASK": -0.04, "r²SCAN": 0.04}, {"member": "at a depth of 7.7 Å (Si64, which was bonded to four Si)", "note": "In HSE06's charge +2 and 0 the passivant isn't bonded to P209, as it is in the rest. A level between the two sorts moves the passivant, which may have a barrier. Bare: In HSE06's charge 0 the unpaired carrier is diffuse, with 44% of its spin near the defect and at most 6% on any atom, and the level +1/0 lies near or past a band edge. So that may be a shallow state which this small cell confines, and whose depth it can't give.", "HSE06": 0.27, "HISS": 0.5, "TASK": 0.05, "r²SCAN": 0.07}]}, {"quantity": "the level +1/0 with the passivant, in eV over the valence edge of Si", "methods_and_checks": ["Plane-wave PAW DFT, with waves that fade out about a cutoff of 510 eV and end at 561, the one k-point (¼, ¼, ¼) and 0.01 eV of Gaussian smearing. The meta-GGA r²SCAN and the screened hybrid HSE06 each relaxed all the atoms, at a fixed lattice. The learned potential PET-MAD proposed the forms. Each defect is in its lowest held charge, and a group such as OH is whole unless a note says otherwise. A layer's band edges are calculated apart, in the same functional on a k-mesh, and lined up by the potential at its inner atoms. They are the bulk material's, and lack a thin layer's confinement, though a monolayer's are those of the lone sheet. A crystal's have r²SCAN's shift from spin–orbit coupling, which nothing else has, and a glass's lie in the tails of its bands. Against 10 measured activation energies of H₂'s reaction with dangling bonds and of the H's loss, with zero-point terms, HSE06 was 0.35 eV off on average (16% of their size). That missed our marks, but beat predicting no change between like cases. The others' mean misses were: HISS 0.36 eV (17%), r²SCAN 0.39 eV (18%). At the Si and Ge of a channel, its barriers counted from H₂ in the gas were on average 0.33 eV too low (21%), and its energies to free an H atom 0.48 eV too high (18%). Some of the measured barriers count from H₂ dissolved in the oxide, which could move that first error by 0.1 eV (6%) either way. Those are all in Si, SiGe, SiC or SiO₂, and no other material's, passivant's or step's energy was checked. r²SCAN's anharmonic X–H stretches were on average 2.6% from 12 measured ones, some of them on free surfaces. That failed our check, as it did no better between like cases than predicting no change. Against 10 measured levels of dangling bonds at Si and SiC under SiO₂, HSE06 was 0.58 eV off on average (28% of the gap). That failed our check, as it did no better between like cases than predicting no change. On Si its +1/0 levels were on average 0.31 eV too low (28%), and its 0/−1 levels 0.13 eV too high (12%). On SiC those of a C adatom over a second-layer C, which may not be the measured centre, were 2.01 eV too high (62%). Against 46 measured levels of main-group defects in bulk crystals, placed in the middle of such stacks' channels, HSE06 gave a value for 43, and was 0.13 eV off on average (7% of the gap). That missed our marks, but beat predicting no change between like cases. Against 24 measured levels of transition metals placed likewise, HSE06 was 0.18 eV off on average (13% of the gap). That passed our check. Against 9 measured levels in insulators, which are less surely assigned, HSE06 gave a value for 7, and was 0.54 eV off on average (8% of the insulator's calculated gap), mostly too low. That missed our marks, but beat predicting no change between like cases. Against 36 measured valence offsets at insulators, HSE06 was 0.73 eV off on average (36% of their size), mostly too low. That missed our marks, but beat predicting no change between like cases. HSE06's isotropic hyperfine couplings were a median of 22% from 9 measured ones. That missed our marks, but beat predicting no change between like cases. For SiO₂ on Si(001) (model 3), the HSE06 barrier for holes from Si into amorphous SiO₂, as a mean over its interfaces, is 0.69 eV (15%) under the median of 4 laboratories' measurements. For SiO₂ on Si(001) (model 3), the HSE06 barrier for electrons from the valence edge of Si into amorphous SiO₂, as a mean over its interfaces, is 0.55 eV (13%) under the median of 2 laboratories' measurements. On SiO₂ on Si(001) (model 3): The disorder of so small a cell leaves a built-in field of about 0.5 V/nm in the film, in HSE06, which shifts its levels with depth."], "members": [{"member": "at a depth of 0.3 Å (Si103, which was bonded to four Si)", "note": "In HSE06 these two charges are never the lowest together. In HSE06's charge +2 and 0 the passivant isn't bonded to P209, as it is in the rest. A level between the two sorts moves the passivant, which may have a barrier. Bare: In charge +1 the atoms ended in different forms in HSE06 and r²SCAN, so part of their difference is one of structure.", "HSE06": -0.73, "HISS": -0.61, "TASK": -1.28, "r²SCAN": -0.9}, {"member": "at a depth of 3.4 Å (Si85, which was bonded to four Si)", "note": "In HSE06 these two charges are never the lowest together. Bare: In HSE06's charge 0 the unpaired carrier is diffuse, with 54% of its spin near the defect and at most 12% on any atom, and the level +1/0 lies near or past a band edge. So that may be a shallow state which this small cell confines, and whose depth it can't give.", "HSE06": -0.01, "TASK": -0.18, "r²SCAN": -0.09}, {"member": "at a depth of 7.7 Å (Si64, which was bonded to four Si)", "note": "In HSE06 these two charges are never the lowest together. In HSE06's charge +2 and 0 the passivant isn't bonded to P209, as it is in the rest. A level between the two sorts moves the passivant, which may have a barrier. Bare: In HSE06's charge 0 the unpaired carrier is diffuse, with 44% of its spin near the defect and at most 6% on any atom, and the level +1/0 lies near or past a band edge. So that may be a shallow state which this small cell confines, and whose depth it can't give.", "HSE06": 0.13, "HISS": 0.38, "TASK": -0.02, "r²SCAN": -0.01}]}]}